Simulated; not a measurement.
{"formula": "VPdPt", "space_group": "Cmcm", "property": "plasma frequency and Fermi velocity", "method": {"name": "r²SCAN", "program": "The DFT code and BoltzTraP2 26.3.1", "known_error": "In our tests on 28 metals, its plasma frequencies missed the measured ones by 13% in the median and were mostly too high, most of all in the magnets Fe and FeSn, at 1.7 and 2.6 times the measured."}, "notes": ["BoltzTraP2 interpolated the bands from 14654 irreducible k-points. The sums over the Fermi surface are at 300 K, without spin–orbit coupling, averaged over magnetic domains. The plasma frequency is Drude's, unscreened. All electrons are taken to have one mean free path λ, which isn't calculated. Correlations that make electrons heavier are left out.", "These are the figures of the magnetic order that is given, and can change much with that order.", "The remaining notes are on the crystal's structure and ground state.", "r²SCAN can give a metal moments that are too large, or that the real one lacks, and can choose the wrong order."], "caution": "The crystal's structure or ground state is in some doubt; see the notes after the results.", "values": {"plasma_frequency_eV": 3.56, "rms_fermi_velocity_1e5_m_per_s": 3.64, "resistivity_times_mean_free_path_1e-16_ohm_m2": 15.4, "lowest_plasma_frequency_eV": 2.74, "highest_plasma_frequency_eV": 4.14, "resistivity_times_mean_free_path_along_best_axis_1e-16_ohm_m2": 11.8, "resistivity_times_mean_free_path_along_worst_axis_1e-16_ohm_m2": 24.6}, "structure": {"cell": {"a": 2.73, "b": 14.414, "c": 4.428}, "sites": [["V", "4c", 0, 0.0554, 0.25], ["Pd", "4c", 0, 0.7184, 0.25], ["Pt", "4c", 0, 0.3957, 0.25]], "relaxed_in": "r²SCAN", "starting_structure": "a calculated one from the Alexandria database"}, "ground_state": {"method": "r²SCAN", "program": "dft", "energy_above_hull_meV_per_atom": 17, "magnetic_order": "antiferromagnetic"}, "notes_on_the_results": {"notes": ["The plasma frequency is 4.14 eV along a, 3.65 along c and 2.74 along b, with a root mean square of 3.56. On their own k-mesh, these sums have 0.53 states per eV and atom at the Fermi level.", "The resistivity times λ is 11.8 × 10⁻¹⁶ Ω m² along a, 14.4 along c and 24.6 along b, with a harmonic mean of 15.4.", "The remaining notes are on the crystal's structure and ground state.", "The crystal lies 17 meV per atom above another structure of this formula, one from our own calculations in space group Cmcm too but with its atoms arranged differently.", "A non-collinear magnetic order, of which none was calculated, is likely to be lower."]}, "run_times": {"this_property": ["r²SCAN single point with band energies, 51 runs (12 atoms, 540 k-points, spin-polarised): from 48 s (bands at 489 k-points) to 99 s (bands at 488 k-points) on 16 vCPUs (AMD EPYC), summing to 57 min.", "BoltzTraP2, band interpolation and Boltzmann transport, 3 runs (12 atoms, 14 bands): from 6 s (244 irreducible k-points) to 19 s (1,684 irreducible k-points) on 4 vCPUs (AMD EPYC), summing to 32 s.", "BoltzTraP2, band interpolation and Boltzmann transport, 2 runs (12 atoms, 14 bands): 52 s (5,001 irreducible k-points) and 13 min (14,654 irreducible k-points) on 32 vCPUs (Intel Xeon).", "Together these used 23 vCPU-hours."]}}